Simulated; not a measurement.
{"formula": "Sc6GeTe3S2", "space_group": "C2/m", "property": "band gap", "method": {"name": "HSE06, without phonons or spin–orbit coupling, but for the values that name the coupling", "program": "dft", "known_error": "In our tests HSE06 closed several narrow gaps, of up to 0.3 eV, and an optical one of 0.75 eV. A zero can also be false where the real crystal has a lower symmetry."}, "notes": ["The calculation keeps the crystal's symmetry, so it could miss a gap that needs orbitals or charges to order, or atoms to pair."], "values": {"band_gap_eV": 0.0, "band_gap_with_spin_orbit_eV": 0.0}, "structure": {"cell": {"a": 6.785, "b": 11.737, "c": 7.001, "beta": 108.87}, "sites": [["Sc", "4i", 0.2663, 0, 0.7933], ["Sc", "8j", 0.2367, 0.1677, 0.2076], ["Ge", "2a", 0, 0, 0], ["Te", "2d", 0, 0.5, 0.5], ["Te", "4h", 0, 0.1659, 0.5], ["S", "4g", 0, 0.3334, 0]], "relaxed_in": "r²SCAN", "starting_structure": "a calculated one from the Alexandria database"}, "ground_state": {"method": "r²SCAN", "program": "dft", "energy_above_hull_meV_per_atom": 30, "band_gap_eV": 0.0, "band_gap_with_spin_orbit_eV": 0.0, "magnetic_order": "none"}, "notes_on_the_results": {"notes": ["When HSE06 is made self-consistent with spin–orbit coupling, there is still no gap."]}, "run_times": {"this_property": ["HSE06 single point with band energies (12 atoms, 63 k-points, bands at 11 k-points): 25 s on 16 vCPUs (AMD EPYC).", "r²SCAN+SOC single point with band energies (12 atoms, 96 k-points, with a search for the band edges over many further k-points): 28 s on 16 vCPUs (AMD EPYC).", "HSE06+SOC single point with band energies (12 atoms, 63 k-points, bands at 4 k-points): 3.7 min on 32 vCPUs (Intel Xeon).", "Together these used 2.2 vCPU-hours."]}}